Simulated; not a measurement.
{"formula": "SrScIn2", "space_group": "Pmma", "property": "plasma frequency and Fermi velocity", "method": {"name": "r²SCAN", "program": "The DFT code and BoltzTraP2 26.3.1", "known_error": "In our tests on 28 metals, its plasma frequencies missed the measured ones by 13% in the median and were mostly too high, most of all in the magnets Fe and FeSn, at 1.7 and 2.6 times the measured."}, "notes": ["BoltzTraP2 interpolated the bands from 430 irreducible k-points. The sums over the Fermi surface are at 300 K, without spin–orbit coupling. The plasma frequency is Drude's, unscreened. All electrons are taken to have one mean free path λ, which isn't calculated. Correlations that make electrons heavier are left out."], "structure": {"cell": {"a": 7.403, "b": 3.71, "c": 7.906}, "sites": [["Sr", "2e", 0.25, 0, 0.0176], ["Sc", "2e", 0.25, 0, 0.4697], ["In", "4j", 0.0297, 0.5, 0.7061]], "relaxed_in": "r²SCAN", "starting_structure": "a calculated one from the Alexandria database"}, "values": {"plasma_frequency_eV": 3.53, "rms_fermi_velocity_1e5_m_per_s": 4.78, "resistivity_times_mean_free_path_1e-16_ohm_m2": 20.7, "lowest_plasma_frequency_eV": 3.14, "highest_plasma_frequency_eV": 4.18, "resistivity_times_mean_free_path_along_best_axis_1e-16_ohm_m2": 16.1, "resistivity_times_mean_free_path_along_worst_axis_1e-16_ohm_m2": 24.2}, "ground_state": {"method": "r²SCAN", "program": "dft", "energy_above_hull_meV_per_atom": 45, "magnetic_order": "none"}, "notes_on_the_results": {"notes": ["The plasma frequency is 4.18 eV along b, 3.18 along c and 3.14 along a, with a root mean square of 3.53. On their own k-mesh, these sums have 0.57 states per eV and atom at the Fermi level.", "The resistivity times λ is 16.1 × 10⁻¹⁶ Ω m² along b, 24.2 along a and 24.2 along c, with a harmonic mean of 20.7."]}, "run_times": {"this_property": ["r²SCAN single point with band energies (8 atoms, 216 k-points, bands at 72 k-points): 32 s on 4 vCPUs (Intel Xeon).", "r²SCAN single point with band energies, 4 runs (8 atoms, 216 k-points): from 9 s (bands at 320 k-points) to 13 s (bands at 430 k-points) on 16 vCPUs, summing to 42 s.", "BoltzTraP2, band interpolation and Boltzmann transport, 3 runs (8 atoms, 6 bands): from 4 s (72 irreducible k-points) to 6 s (430 irreducible k-points) on 4 vCPUs (AMD EPYC), summing to 16 s.", "Together these used 14 vCPU-minutes."]}}